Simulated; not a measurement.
{"formula": "BaZrSe2S", "space_group": "P4/mmm", "property": "band gap", "method": {"name": "HSE06, without phonons or spin–orbit coupling, but for the values that name the coupling", "program": "dft", "known_error": "In our tests on 27 semiconductors to which it gave under 1 eV, HSE06 missed the measured gap by 0.2 eV on average."}, "notes": ["The change that spin–orbit coupling makes to the gap is from HSE06 made self-consistent with it.", "In our tests on 16 gaps under 4 eV, HSE06 with the coupling was 0.2 eV narrower than measured on average, and it can be 1 eV narrower in an ionic crystal."], "structure": {"cell": {"a": 5.265, "c": 4.97}, "sites": [["Ba", "1a", 0, 0, 0], ["Zr", "1d", 0.5, 0.5, 0.5], ["Se", "2e", 0, 0.5, 0.5], ["S", "1c", 0.5, 0.5, 0]], "relaxed_in": "r²SCAN+rVV10", "starting_structure": "a calculated one from the Alexandria database"}, "values": {"band_gap_eV": 0.82, "gap_type": "indirect", "valence_top_at": "A", "conduction_bottom_at": "Γ", "least_direct_gap_eV": 1.23, "least_direct_gap_at": "Γ", "band_gap_with_spin_orbit_eV": 0.72, "least_direct_gap_with_spin_orbit_eV": 1.07}, "ground_state": {"method": "r²SCAN+rVV10", "program": "dft", "energy_above_hull_meV_per_atom": 75, "band_gap_eV": 0.49, "magnetic_order": "none"}, "run_times": {"this_property": ["HSE06 single point with band energies (5 atoms, 108 k-points, bands at 3 k-points): 14 s on 16 vCPUs (AMD EPYC).", "r²SCAN+SOC single point with band energies (5 atoms, 5×5×5 k-mesh, with a search for the band edges over many further k-points): 7 s on 16 vCPUs (AMD EPYC).", "HSE06+SOC single point with band energies (5 atoms, 108 k-points, bands at 1 k-point): 51 s on 16 vCPUs (AMD EPYC).", "r²SCAN single point, 2 runs (5 atoms): 5 s (72 k-points) and 8 s (250 k-points) on 4 vCPUs (AMD EPYC).", "r²SCAN single point with band energies, 2 runs (5 atoms, 180 k-points): 7 s (bands at 12 k-points) and 9 s (bands at 108 k-points) on 4 vCPUs (AMD EPYC).", "Together these used 21 vCPU-minutes."]}}